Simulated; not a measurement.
{"formula": "AuAlTe2", "space_group": "Ibam", "property": "point defect", "of": {"defect": "Si on Al's site"}, "method": {"name": "DD-RSH-CAM supercell at one k-point, with the atoms held where r²SCAN+rVV10 left them after a search in PBEsol, and corrected for its size", "program": "VASP 6.6.1, with our DFT code for the band gap and the permittivities, and pydefect 0.10.1 for the correction", "known_error": "Seventeen donors' levels were 0.19 eV from measured ones on average, but the six deeper than 0.1 eV were 0.4 off and the worst 1.7."}, "notes": ["Charges from +1 to −1 were calculated, in a supercell of 48 atoms whose images lie 11.9 Å apart. There, at one mean-value k-point, away from Γ, VASP relaxed twelve defect structures with PBEsol, and then, with r²SCAN+rVV10, the best at each charge that the defect held. A relaxation stops, often at its first step in the second functional, once it is predicted to gain under 4 meV more in the first or 8 meV in the second, and that gain is counted. One that runs out of steps may have up to 50 meV left. The size correction (after Kumagai and Oba) uses a static permittivity of 7.5 to 11.1 by axis.", "Only the nearest neighbours are listed, so longer bonds may be left out.", "The remaining notes are on the crystal's structure and ground state.", "Without spin–orbit coupling, a narrow gap in r²SCAN+rVV10 of a compound of Sb, Te, Hg or Tl can be too wide as well as too narrow."], "caution": "Some of these results are doubtful; see the notes after them.", "structure": {"cell": {"a": 7.119, "b": 9.928, "c": 6.623}, "sites": [["Au", "4c", 0, 0, 0], ["Al", "4b", 0.5, 0, 0.25], ["Te", "8j", 0.2004, 0.3496, 0]], "relaxed_in": "r²SCAN+rVV10", "starting_structure": "a calculated one from the Open Quantum Materials Database"}, "values": {"host_band_gap_eV": 1.61, "stable_charges": [1, 0, -1], "transition_levels": [{"charges": "+1/0", "above_valence_band_eV": 1.35, "below_conduction_band_eV": 0.26}, {"charges": "0/-1", "above_valence_band_eV": 1.61, "below_conduction_band_eV": 0.0}]}, "ground_state": {"method": "r²SCAN+rVV10", "program": "our DFT code", "energy_above_hull_meV_per_atom": 7, "magnetic_order": "none"}, "notes_on_the_results": {"notes": ["VASP then ran DD-RSH-CAM on three of the defect's structures and on the perfect cell, with the atoms held. Those are the states that were stable in r²SCAN or might become so, and the hybrid hasn't tested any other charge. The valence-band top is the perfect cell's highest level, moved by r²SCAN's step from its k-point to the true top, and the gap of 1.6 eV is DD-RSH-CAM's by our DFT code. These values leave out spin–orbit coupling, which narrows the ground state's gap by 0.08 eV. DD-RSH-CAM's share of exact exchange falls from 100% at short range to 12% at long range, which is the inverse of the crystal's electronic permittivity, and is half way between at 0.4 Å. Where a band edge is made of d levels whose shell isn't full, DD-RSH-CAM's gap can be far too wide: by 1 to 3 eV in the monoxides from MnO to NiO (Liu et al., 2020, J. Phys.: Condens. Matter 32, 015502). In our tests it is 0.7 eV too wide in TiO₂, whose shell is empty, and in LiCoO₂, whose cobalt has no moment, it is 6.5 eV where HSE06 gives 4.2.", "As the Fermi level rises through the gap, the defect's charge goes from +1 to 0, then −1. (+1/0) lies 1.35 eV above the valence-band top and 0.26 eV below the conduction-band bottom. (0/−1) lies 1.61 eV above the valence-band top and 0.00 eV below the conduction-band bottom.", "Counting from the valence-band top, the study from r²SCAN+rVV10's energies, in HSE06's gap of 1.4 eV, has (+1/0) at 1.18 eV. That puts (+1/0) 0.23 eV below HSE06's conduction-band bottom.", "At a charge of +1, it has 4 Te at 2.57 Å, where Al had 4 Te at 2.65 Å. At a charge of 0, with one unpaired electron and 81% of the atoms' spin on one Si and four Te, it has 4 Te at 2.65 to 2.70 Å, where Al had 4 Te at 2.65 Å. At a charge of −1, it has 4 Te at 2.70 to 2.91 Å, where Al had 4 Te at 2.65 Å, and lies 0.4 Å off the site, and one Au atom has moved 0.8 Å towards the defect's site.", "The level (0/−1) lies so near the conduction-band bottom that the charge −1 may not be stable.", "The remaining notes are on the crystal's structure and ground state.", "Learned potentials relaxed some other structures of this formula and put them higher, and DFT didn't calculate them, so one may still be lower."]}, "run_times": {"this_property": ["Our DFT code, r²SCAN DFPT permittivity and Born charges with their ground state (8 atoms, 5×5×5 k-mesh, 7×7×7 k-mesh for the density and further k-points of its own for the field's response): 47 s on 16 vCPUs (AMD EPYC).", "Our DFT code, RPA@r²SCAN dielectric matrix at one q-point with its ground state (8 atoms, 4 k-points, 976 empty bands, 150 eV screening cutoff): 47 s on 16 vCPUs (Intel Xeon).", "Our DFT code, DD-RSH-CAM single point (8 atoms, 4×4×4 k-mesh): 57 s on 16 vCPUs (AMD EPYC).", "Our DFT code, r²SCAN single point, 2 runs (8 atoms): 8 s (48 k-points) and 13 s (192 k-points) on 4 vCPUs (AMD EPYC).", "Our DFT code, r²SCAN single point with band energies, 2 runs (8 atoms, 48 k-points): 8 s (bands at 4 k-points) and 14 s (bands at 70 k-points) on 4 vCPUs (AMD EPYC).", "Our DFT code, HSE06 single point (8 atoms, 4×4×4 k-mesh): 38 s on 16 vCPUs (AMD EPYC).", "Our DFT code, r²SCAN single point with band energies (8 atoms, 75 k-points, bands at 4 k-points): 8 s on 4 vCPUs (AMD EPYC).", "Our DFT code, r²SCAN DFPT Γ-point phonons, permittivity and Born charges with their ground state (8 atoms, 5×5×5 k-mesh, 7×7×7 k-mesh for the density and further k-points of its own for the field's response): 79 s on 16 vCPUs (AMD EPYC).", "pydefect, finite-size charge corrections, 13 runs: 2 to 3 s each on 4 vCPUs, summing to 29 s.", "Its runs, timed or not, include those on the perfect crystal, and the semilocal search for the defect's structures."]}}